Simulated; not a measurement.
{"material": "amorphous SiO₂/largely crystalline HfO₂ with an oxide layer of 50% Lu and 50% Nb, at 3.6×10¹⁴ cations/cm²", "family": "thinner and thicker dipole layers between amorphous silica and largely crystalline hafnia", "design": {"dopant": "Lu", "codopant": "Nb", "share": 50, "cations": 4}, "added_cations_1e14_per_cm2": {"Lu": 1.81, "Nb": 1.81}, "method": "Learned potentials made this structure. NEP89 quenched the two films, and PET-MAD relaxed them, and then, with every mass set to 25 u, melted the middle of the stack at 5000 K, held it at 3200 K for 4.5 ps, cooled it to 1400 K in 9 ps and then to 100 K, and relaxed it. r²SCAN at 500 eV (PAW, Γ point, dipole correction) then relaxed it for up to 12 steps, towards 0.12 eV/Å. Atoms tagged 0 stayed where the potentials put them, and those tagged 2 moved as one body. The undoped stacks' and crystalline oxides' values were calculated beforehand in the DFT code, with the same PAW files. A threshold shift is the vacuum step of a blank, which is the same stack with a layer of HfO₂, less this stack's. The blank's layer has as many cations as this one. What HSE06 adds to the blank is taken from a blank with eight. No cell was tested for whether bonds still join the silica to the hafnia.", "check_against_measurements": "At this dose the method failed its check. With La, Al and Y, mean shifts from the blank were 0.165 V off, where predicting no shift gives 0.166, though the three came out in the measured order. From the stack with no layer, which wasn't the check's zero, they were 0.05 V off. The measured values were interpolated or scaled from other doses, and the other elements and quantities are unchecked at this one. No measured shift was compared for Lu. No measured shift was compared for Nb.", "limits": "There is no silicon channel, gate metal or fixed charge, and the layer was put at the interface by hand. The potentials have no explicit long-range electrostatics. PET-MAD's energies favour large dipoles more than r²SCAN's do, so it probably exaggerates differences between layers. The slab's free faces can set its gap. The melt's height is fixed by an assumed volume for each oxide, which the added thickness mostly repeats.", "note": "This is one small glass. Its step scatters from glass to glass by 0.6 to 1.2 V, depending on the layer, so only the mean of many is a prediction. A state's shares are as the DFT code divides it among the atoms, and another division would give other shares.", "zero_of_the_shifts": "The blank only adds HfO₂ to HfO₂, which should shift nothing, yet its vacuum step lies 0.21 ± 0.05 V from that of the stack with no layer, for an unknown cause. So the zero of these shifts is unsure by about that much, and those from the blank were mostly more negative than the measured ones. This layer's mean shift is negative from the blank and positive from the stack with no layer, so the calculation doesn't show which way it moves a threshold.", "threshold_shift_of_all_cells_V": {"mean": -0.045, "standard_error": 0.076, "cells": 127, "mean_from_the_stack_with_no_layer": 0.175}, "r2SCAN": {"vacuum_step_hafnia_less_silica_eV": -2.18, "slab_gap_eV": 3.721, "highest_filled_state_shares": {"O": 0.95, "Si": 0.01, "Hf": 0.04, "Nb": 0.0, "Lu": 0.0}, "lowest_empty_state_shares": {"O": 0.33, "Si": 0.03, "Hf": 0.0, "Nb": 0.63, "Lu": 0.01}, "threshold_shift_V": 0.581, "largest_force_left_eV_per_angstrom": 0.117, "dopants": {"Lu": {"effective_coordination_number": 5.72, "oxygen_bond_angstrom": 2.262, "share_of_its_oxygens_on_Si": 0.85, "share_of_its_oxygens_on_Hf": 0.23}, "Nb": {"effective_coordination_number": 3.71, "oxygen_bond_angstrom": 1.867, "share_of_its_oxygens_on_Si": 0.62, "share_of_its_oxygens_on_Hf": 0.25}}, "Si_O_Si_bridges": 38, "oxygens_on_one_Si": 22, "O_O_bonds": 0}, "structure_from_the_learned_potentials": {"cell_angstrom": [10.5, 10.5, 28.0], "elements": "O O Si O O Si O Si Si O O O Si O O O O O O O O O O Si O O O O O Si Si O Si Si O O O O Si O O O O Si Si O Si Si Si O O Si Si O Si O O O Si O O O Si O Si O O Si O O O Si O O Hf O O O Hf O Hf O O O O O O Hf O O Hf O O O O O Hf O Hf O Hf O Hf O Hf Hf O Hf Hf Hf O Hf O O Hf O O Hf O Hf O Hf O O O O O O O O Hf Hf O Hf O O O O Hf O Hf O O O O O O Nb Nb O O O Lu O Lu O", "tags": "101110010000011110111100011001100101111000100010100000101101001000011010121221211211122112111121122211222212222121212122112212211112111222211212111111111111", "positions_angstrom": [[6.886, 8.172, 11.468], [4.267, 9.809, 8.748], [2.785, 1.962, 15.576], [1.37, 3.275, 11.554], [3.353, 3.479, 15.681], [1.011, 0.326, 6.7], [6.202, 9.382, 6.827], [9.687, 10.068, 12.044], [4.406, 6.244, 7.169], [1.91, 1.123, 5.599], [3.037, 5.492, 7.56], [6.726, 3.792, 5.14], [10.164, 8.204, 6.588], [0.93, 6.165, 10.154], [7.213, 1.927, 11.474], [2.805, 1.048, 12.438], [8.913, 3.776, 11.388], [7.624, 4.59, 7.558], [2.188, 8.941, 10.258], [0.268, 0.758, 11.701], [0.758, 6.296, 13.08], [3.785, 0.862, 14.904], [8.337, 10.475, 7.818], [10.288, 6.881, 9.129], [7.386, 8.302, 8.866], [1.926, 3.919, 9.271], [8.851, 9.72, 10.682], [5.408, 3.419, 7.421], [9.9, 5.67, 8.123], [4.048, 0.878, 18.158], [5.747, 8.207, 12.613], [10.489, 1.35, 7.406], [3.357, 1.663, 6.126], [1.83, 4.712, 10.648], [8.288, 2.269, 6.486], [2.368, 1.097, 10.017], [7.992, 0.898, 18.734], [9.574, 2.326, 13.691], [8.038, 8.349, 10.345], [9.252, 4.658, 5.636], [2.946, 2.609, 7.407], [0.332, 9.541, 5.975], [8.611, 10.373, 13.224], [2.288, 4.052, 7.735], [7.985, 3.82, 6.168], [8.599, 2.178, 9.122], [7.936, 2.963, 10.394], [4.647, 9.438, 7.207], [2.703, 10.118, 9.315], [0.233, 6.815, 5.953], [1.908, 10.267, 7.925], [6.268, 4.406, 8.411], [8.918, 1.454, 7.724], [4.84, 5.424, 5.803], [10.182, 7.444, 13.526], [10.433, 8.205, 8.202], [5.61, 4.305, 19.128], [6.657, 3.846, 9.853], [7.622, 9.087, 7.481], [9.132, 7.149, 10.258], [4.16, 0.255, 6.354], [5.475, 5.844, 8.378], [1.644, 1.601, 11.385], [4.175, 7.852, 6.96], [10.364, 5.351, 6.591], [8.543, 8.26, 6.428], [1.026, 4.237, 6.734], [10.253, 2.183, 15.303], [5.776, 9.554, 13.654], [4.233, 2.712, 5.21], [9.211, 0.898, 15.742], [5.255, 3.833, 5.825], [2.43, 9.023, 13.738], [6.761, 0.743, 22.8], [6.67, 2.442, 18.735], [6.764, 4.243, 22.81], [1.51, 0.741, 22.801], [7.912, 3.74, 17.941], [2.805, 9.484, 22.432], [8.835, 5.841, 15.952], [7.371, 10.063, 14.916], [9.531, 2.491, 21.041], [6.719, 1.517, 14.432], [1.299, 1.787, 14.933], [3.461, 6.141, 17.633], [9.202, 7.743, 22.853], [6.809, 5.99, 20.848], [4.305, 4.412, 17.198], [8.785, 6.575, 13.364], [6.806, 9.493, 20.843], [9.632, 7.591, 16.771], [0.427, 0.651, 19.217], [4.955, 2.244, 17.593], [1.202, 7.754, 19.191], [6.81, 2.5, 20.846], [2.626, 1.464, 17.143], [9.628, 0.348, 17.66], [1.558, 5.987, 20.848], [2.808, 2.487, 22.434], [6.762, 7.744, 22.802], [6.818, 5.935, 18.562], [7.701, 8.1, 15.441], [8.057, 9.49, 22.427], [4.278, 9.486, 21.041], [0.144, 0.741, 21.327], [8.058, 2.489, 22.431], [6.006, 7.724, 19.016], [8.058, 5.99, 22.434], [2.806, 5.985, 22.436], [0.143, 7.74, 21.328], [3.951, 7.737, 22.858], [6.744, 9.564, 18.502], [3.956, 4.236, 22.86], [10.126, 3.831, 15.378], [5.392, 7.738, 21.331], [0.552, 9.438, 17.251], [4.28, 5.988, 21.048], [1.827, 5.882, 18.688], [1.509, 7.737, 22.804], [0.147, 4.24, 21.331], [8.617, 9.037, 17.903], [1.915, 9.581, 18.719], [9.202, 0.738, 22.852], [9.529, 9.491, 21.035], [0.012, 2.358, 17.245], [3.95, 0.732, 22.854], [1.56, 2.497, 20.847], [5.843, 6.903, 13.53], [0.559, 6.069, 17.176], [2.949, 1.002, 19.394], [7.225, 6.188, 14.798], [5.397, 4.24, 21.335], [6.059, 5.529, 16.63], [1.541, 2.455, 18.738], [2.849, 3.932, 18.576], [4.282, 2.49, 21.047], [1.556, 9.488, 20.844], [9.206, 4.238, 22.854], [5.392, 0.738, 21.328], [8.701, 6.302, 18.34], [9.666, 4.503, 17.284], [1.513, 4.24, 22.809], [5.477, 0.62, 19.206], [9.53, 5.99, 21.044], [0.345, 4.239, 19.127], [6.474, 10.228, 16.683], [10.469, 8.658, 12.432], [3.679, 10.178, 13.386], [7.729, 2.409, 13.246], [3.755, 9.775, 17.836], [7.561, 4.213, 13.823], [2.962, 5.512, 11.398], [9.827, 4.597, 13.172], [4.267, 8.582, 12.046], [2.252, 7.504, 11.774], [10.361, 8.04, 14.995]]}, "structure_after_r2SCAN": {"cell_angstrom": [10.5, 10.5, 28.0], "elements": "O O Si O O Si O Si Si O O O Si O O O O O O O O O O Si O O O O O Si Si O Si Si O O O O Si O O O O Si Si O Si Si Si O O Si Si O Si O O O Si O O O Si O Si O O Si O O O Si O O Hf O O O Hf O Hf O O O O O O Hf O O Hf O O O O O Hf O Hf O Hf O Hf O Hf Hf O Hf Hf Hf O Hf O O Hf O O Hf O Hf O Hf O O O O O O O O Hf Hf O Hf O O O O Hf O Hf O O O O O O Nb Nb O O O Lu O Lu O", "tags": "101110010000011110111100011001100101111000100010100000101101001000011010121221211211122112111121122211222212222121212122112212211112111222211212111111111111", "positions_angstrom": [[7.006, 8.207, 11.476], [4.267, 9.809, 8.748], [3.156, 2.052, 15.411], [1.445, 3.367, 11.553], [3.763, 3.555, 15.504], [1.011, 0.326, 6.7], [6.202, 9.382, 6.827], [9.823, 10.116, 11.925], [4.406, 6.244, 7.169], [1.91, 1.123, 5.599], [3.037, 5.492, 7.56], [6.726, 3.792, 5.14], [10.164, 8.204, 6.588], [0.967, 6.186, 10.133], [7.283, 1.966, 11.494], [2.93, 1.134, 12.342], [8.99, 3.786, 11.333], [7.624, 4.59, 7.558], [2.25, 9.067, 10.306], [0.375, 0.82, 11.585], [0.978, 6.378, 13.008], [4.109, 0.924, 14.735], [8.337, 10.475, 7.818], [10.288, 6.881, 9.129], [7.386, 8.302, 8.866], [1.92, 3.919, 9.264], [8.94, 9.747, 10.6], [5.408, 3.419, 7.421], [9.9, 5.67, 8.123], [4.488, 0.953, 17.989], [5.891, 8.199, 12.63], [10.489, 1.35, 7.406], [3.357, 1.663, 6.126], [1.897, 4.779, 10.594], [8.288, 2.269, 6.486], [2.448, 1.203, 9.939], [8.42, 0.969, 18.592], [9.856, 2.392, 13.581], [8.1, 8.38, 10.314], [9.252, 4.658, 5.636], [2.946, 2.609, 7.407], [0.332, 9.541, 5.975], [8.792, 10.459, 13.132], [2.288, 4.052, 7.735], [7.985, 3.82, 6.168], [8.599, 2.178, 9.122], [7.961, 2.986, 10.38], [4.647, 9.438, 7.207], [2.734, 10.195, 9.297], [0.233, 6.815, 5.953], [1.908, 10.267, 7.925], [6.268, 4.406, 8.411], [8.918, 1.454, 7.724], [4.84, 5.424, 5.803], [10.371, 7.509, 13.41], [10.433, 8.205, 8.202], [6.036, 4.358, 18.998], [6.673, 3.862, 9.857], [7.622, 9.087, 7.481], [9.156, 7.151, 10.255], [4.16, 0.255, 6.354], [5.475, 5.844, 8.378], [1.744, 1.685, 11.324], [4.175, 7.852, 6.96], [10.364, 5.351, 6.591], [8.543, 8.26, 6.428], [1.026, 4.237, 6.734], [10.602, 2.266, 15.151], [5.952, 9.566, 13.613], [4.233, 2.712, 5.21], [9.607, 0.988, 15.632], [5.255, 3.833, 5.825], [2.54, 9.166, 13.672], [7.25, 0.811, 22.643], [7.104, 2.507, 18.577], [7.253, 4.31, 22.653], [1.999, 0.808, 22.643], [8.34, 3.839, 17.847], [3.295, 9.551, 22.274], [9.187, 5.921, 15.843], [7.566, 10.067, 14.795], [10.02, 2.558, 20.884], [7.008, 1.577, 14.434], [1.658, 1.909, 14.787], [3.858, 6.213, 17.424], [9.692, 7.81, 22.695], [7.298, 6.057, 20.691], [4.706, 4.476, 17.04], [9.004, 6.62, 13.262], [7.295, 9.56, 20.686], [10.018, 7.66, 16.658], [0.876, 0.728, 19.054], [5.378, 2.316, 17.436], [1.646, 7.83, 19.038], [7.299, 2.567, 20.689], [3.032, 1.557, 16.985], [10.05, 0.43, 17.509], [2.047, 6.054, 20.691], [3.297, 2.554, 22.277], [7.251, 7.812, 22.644], [7.253, 5.986, 18.445], [7.93, 8.148, 15.342], [8.546, 9.557, 22.269], [4.767, 9.553, 20.884], [0.633, 0.808, 21.169], [8.548, 2.556, 22.273], [6.434, 7.779, 18.892], [8.547, 6.057, 22.276], [3.296, 6.052, 22.278], [0.632, 7.807, 21.17], [4.44, 7.804, 22.701], [7.168, 9.629, 18.369], [4.445, 4.303, 22.703], [10.473, 3.917, 15.232], [5.881, 7.805, 21.173], [0.961, 9.508, 17.105], [4.77, 6.055, 20.89], [2.252, 5.959, 18.512], [1.999, 7.804, 22.646], [0.636, 4.308, 21.174], [9.014, 9.126, 17.734], [2.344, 9.666, 18.542], [9.692, 0.805, 22.694], [10.018, 9.558, 20.878], [0.419, 2.454, 17.108], [4.44, 0.799, 22.696], [2.05, 2.564, 20.69], [6.026, 6.895, 13.542], [0.966, 6.156, 17.021], [3.395, 1.085, 19.228], [7.505, 6.221, 14.733], [5.886, 4.307, 21.177], [6.457, 5.569, 16.536], [1.978, 2.532, 18.578], [3.284, 4.015, 18.433], [4.772, 2.557, 20.89], [2.045, 9.555, 20.687], [9.695, 4.306, 22.697], [5.881, 0.805, 21.171], [9.126, 6.385, 18.232], [10.076, 4.586, 17.138], [2.002, 4.307, 22.652], [5.904, 0.696, 19.058], [10.02, 6.057, 20.887], [0.791, 4.32, 18.974], [6.795, 10.33, 16.602], [10.606, 8.706, 12.301], [3.826, 10.239, 13.249], [7.973, 2.453, 13.209], [4.175, 9.858, 17.658], [7.824, 4.25, 13.809], [3.09, 5.551, 11.271], [10.069, 4.634, 13.036], [4.413, 8.553, 12.046], [2.418, 7.546, 11.716], [10.578, 8.157, 14.85]]}, "run_times": ["melt and quench of 2 cells with the learned potential PET-MAD, 64 runs (156 atoms): 2,317 to 8,830 s each on 4 vCPUs (AMD EPYC, Intel Xeon).", "r²SCAN relaxation, 128 runs (156 atoms): 82 to 700 s each on 16 vCPUs (AMD EPYC, Intel Xeon).", "HSE06 single point, 4 runs (156 atoms): 394 to 645 s each on 16 vCPUs (AMD EPYC, Intel Xeon)."]}